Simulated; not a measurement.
{"step": "Si• + H₂ → Si–H + H", "site": "a dangling bond on Si, backed by three O", "place": "3.1 Å into the amorphous SiO₂ from interface 1, Si(001) under SiO₂", "stack": "SiO₂ on Si(001)", "series": ["a molecule that passivates one dangling bond and frees an H atom (at H139, a dangling bond on Si, backed by three O) in a stack of SiO₂ on Si(001), by the molecule", "the step X• + H₂ → X–H + H (X is the site's own atom), at the dangling bonds in a stack of SiO₂ on Si(001)"], "model": "The clean cell has 258 atoms and is 12.2 × 12.2 Å in the plane. It repeats 18 Å of Si and 12 Å of amorphous SiO₂, with no vacuum. In the plane the Si has r²SCAN's lattice constant (a = 5.444 Å). The film is one small, fully bonded network of about 2.3 g/cm³, which stands in for the glass. The channel's atoms with one, two and three bonds to O number 2, 6 and 2 at interface 1, and 4, 5 and 2 at interface 2. The cell is one of 48 networks that were annealed by switching bonds under a model of springs, with six H atoms on chosen sorts of site. The learned potential PET-MAD relaxed the lowest, and r²SCAN chose among eight for a low energy, a clean gap, a small field in the channel and a usual density. The cell was aged until 47 anneals and pushes with PET-MAD proposed nothing that r²SCAN put 0.01 eV lower. r²SCAN then relaxed its atoms and its period. A real interface has many local structures, and this is only one.", "method": "Plane-wave PAW DFT in our DFT code, with waves that fade out about a cutoff of 510 eV and end at 561, the one k-point (¼, ¼, ¼) and 0.01 eV of Gaussian smearing. A model of springs sketched routes for this step, with its possible partners and the sides from which they meet. PET-MAD and another learned potential followed those, and proposed 3 routes. The meta-GGA r²SCAN took a single point at each one's top, and relaxed the ends of each, with all atoms free in a fixed lattice. It ran a climbing-image nudged elastic band of five inner images on 2 of them, and the one with about the lowest top is given, with a preference for the named bonds and for low ends. The screened hybrid HSE06 then relaxed that route's ends and band again. The values in the double range-separated hybrid HISS and the long-range corrected hybrid LC-ωPBE are single points on HSE06's structures. The values in r²SCAN+rVV10 and the GGA RPBE are single points on r²SCAN's structures. The periodic images of each stage's fitted dipole are removed by this study's own model of layered dielectrics. Every functional's start, top and end were solved with a search for lower electronic states. This is one step at one site of one model, and another mechanism can be lower. The energies have no vibrations, tunnelling or temperature.", "known_errors": "Against 10 measured activation energies of H₂'s reaction with dangling bonds and of the H's loss, with zero-point terms, HSE06 was 0.35 eV off on average (16% of their size). That missed our marks, but beat predicting no change between like cases. The others' mean misses were: HISS 0.36 eV (17%), r²SCAN 0.39 eV (18%). At the Si and Ge of a channel, its barriers counted from H₂ in the gas were on average 0.33 eV too low (21%), and its energies to free an H atom 0.48 eV too high (18%). Some of the measured barriers count from H₂ dissolved in the oxide, which could move that first error by 0.1 eV (6%) either way. Those are all in Si, SiGe, SiC or SiO₂, and no other material's, passivant's or step's energy was checked. In 162 cases drawn at random, a wider search from another seed found a top over 0.1 eV lower in r²SCAN for 11, by up to 1.05 eV (65% of its barrier). In 124 cases, VASP's r²SCAN barrier on the same structures differed by 0.01 eV on average (0.9%). A site alone was relaxed once from the clean stack's structure, with no search for lower forms. ", "notes": ["In r²SCAN the program warned that an end may lie above its minimum, which would make the barrier from it too low.", "In r²SCAN another route's end, with the products placed otherwise, lies 0.54 eV under this one's, so the barrier from there is that much higher."], "conventions": "The reaction energy is the end's less the start's. Each is this route's own local minimum, with the reactants or the products side by side, and their lowest form can lie well under it. Atoms keep their numbers in the clean stack, but for added ones and the site's own H, which follow those, and z runs across the layers. Each near atom is given in one periodic image, so a bond may cross the cell's edge. An IAO charge is an atom's charge in our DFT code's intrinsic atomic orbitals.", "bonds_in_HSE06": {"broken": ["H259–H260"], "formed": ["Si138–H259"]}, "barrier_eV": {"HSE06": 0.46, "HISS": 0.48, "LC-ωPBE": 0.53, "r²SCAN": 0.45, "r²SCAN+rVV10": 0.46, "RPBE": 0.56}, "reverse_barrier_eV": {"HSE06": 0.19, "HISS": 0.29, "LC-ωPBE": 0.31, "r²SCAN": 0.11, "r²SCAN+rVV10": 0.11, "RPBE": 0.06}, "reaction_energy_eV": {"HSE06": 0.26, "HISS": 0.2, "LC-ωPBE": 0.22, "r²SCAN": 0.35, "r²SCAN+rVV10": 0.34, "RPBE": 0.5}, "eV over the neutral dangling bond alone and H₂ in the gas": {"start": {"HSE06": 0.0, "HISS": -0.01, "LC-ωPBE": 0.01, "r²SCAN": -0.04, "r²SCAN+rVV10": -0.12, "RPBE": 0.06}, "top": {"HSE06": 0.45, "HISS": 0.47, "LC-ωPBE": 0.54, "r²SCAN": 0.42, "r²SCAN+rVV10": 0.34, "RPBE": 0.62}, "end": {"HSE06": 0.26, "HISS": 0.18, "LC-ωPBE": 0.23, "r²SCAN": 0.31, "r²SCAN+rVV10": 0.22, "RPBE": 0.56}}, "eV over the neutral passivated site alone and a free H atom": {"start": {"HSE06": -0.25, "HISS": -0.19, "LC-ωPBE": -0.2, "r²SCAN": -0.41, "r²SCAN+rVV10": -0.48, "RPBE": -0.4}, "top": {"HSE06": 0.21, "HISS": 0.29, "LC-ωPBE": 0.33, "r²SCAN": 0.04, "r²SCAN+rVV10": -0.02, "RPBE": 0.15}, "end": {"HSE06": 0.01, "HISS": 0.01, "LC-ωPBE": 0.02, "r²SCAN": -0.06, "r²SCAN+rVV10": -0.13, "RPBE": 0.1}}, "reaction_energy_between_the_separated_parts_eV": {"HSE06": 0.24, "HISS": 0.18, "LC-ωPBE": 0.21, "r²SCAN": 0.38, "r²SCAN+rVV10": 0.36, "RPBE": 0.46}, "agreement_of_the_functionals": {"spread_of_the_barrier": "0.11 eV, or 24% of HSE06's barrier", "all_give_the_reaction_energy_one_sign": true}, "paths": {"HSE06": {"distance_along_it_angstrom": [0.0, 0.68, 1.65, 2.07, 2.67, 3.38, 4.03], "uncorrected_energy_eV": [0.0, 0.01, 0.09, 0.19, 0.46, 0.29, 0.26], "lengths_angstrom": {"Si138–H259": [3.49, 3.13, 2.49, 2.21, 1.6, 1.46, 1.46], "H259–H260": [0.74, 0.75, 0.75, 0.77, 1.1, 1.95, 2.59]}}, "r²SCAN": {"distance_along_it_angstrom": [0.0, 0.81, 1.47, 2.45, 3.57, 4.09, 5.58], "uncorrected_energy_eV": [0.0, 0.02, 0.09, 0.45, 0.35, 0.34, 0.35], "lengths_angstrom": {"Si138–H259": [3.49, 2.93, 2.49, 1.61, 1.46, 1.46, 1.46], "H259–H260": [0.74, 0.75, 0.75, 1.1, 2.34, 2.56, 2.58]}}}, "hydrogen's_vibrations_in_r²SCAN": {"moving_atoms_with_all_others_held": ["H259", "H260"], "harmonic_modes_per_cm": {"start": [64, 102, 151, 183, 192, 4386], "top": ["1035i", 156, 244, 942, 958, 1111], "end": [63, 168, 228, 812, 838, 2300], "H₂ in the gas": [4437]}, "zero_point_energy_to_add_eV": {"barrier": {"H": -0.103, "D": -0.073}, "top_over_H₂_in_the_gas": {"H": -0.06, "D": -0.05}, "reverse_barrier": {"H": -0.062, "D": -0.044}, "reaction_energy": {"H": -0.041, "D": -0.029}}}, "rates": {"about": "Estimates as (kT/h) exp(−barrier/kT), with any zero-point term above, and with no entropy or tunnelling. They are for atoms that already lie as at that end, so the supply of a reactant isn't in them. A barrier under 0.15 eV has none, nor has a path with no top between its ends, or an end that is held or that lies over a dip. The isotope ratio is from the harmonic partition functions of the modes above. An error of 0.1 eV is a factor of 18 at 125 °C, and of 6 at 400 °C.", "forward at 125 °C": {"log10_per_second": {"HSE06": 8.4, "HISS": 8.1, "LC-ωPBE": 7.5, "r²SCAN": 8.5, "r²SCAN+rVV10": 8.4, "RPBE": 7.1}, "spread_in_decades": 1.4, "rate_over_that_with_D_for_every_moving_H": 5.0}, "forward at 400 °C": {"log10_per_second": {"HSE06": 10.5, "HISS": 10.3, "LC-ωPBE": 10.0, "r²SCAN": 10.5, "r²SCAN+rVV10": 10.5, "RPBE": 9.7}, "spread_in_decades": 0.8, "rate_over_that_with_D_for_every_moving_H": 3.0}, "reverse at 125 °C": {"log10_per_second": {"HISS": 10.0, "LC-ωPBE": 9.8}, "spread_in_decades": 0.2, "rate_over_that_with_D_for_every_moving_H": 2.3}, "reverse at 400 °C": {"log10_per_second": {"HISS": 11.4, "LC-ωPBE": 11.3}, "spread_in_decades": 0.1, "rate_over_that_with_D_for_every_moving_H": 1.8}}, "electrons_in_HSE06": {"gap of Si, eV": 1.13, "start": {"iao_charges": {"H259": 0.0, "H260": 0.0, "Si138": 1.4}, "hirshfeld_spins": {"Si138": 0.7}, "localised orbitals over the valence edge of Si": [{"eV": -0.97, "spin": "up", "filling": 1.0, "largest_shares": {"Si138": 0.49, "O176": 0.08}}]}, "top": {"iao_charges": {"H259": -0.13, "H260": -0.02, "Si138": 1.55}, "hirshfeld_spins": {"H260": 0.53, "Si138": 0.23, "H259": 0.09}, "localised orbitals over the valence edge of Si": [{"eV": -0.51, "spin": "up", "filling": 1.0, "largest_shares": {"H260": 0.47, "H259": 0.18, "Si138": 0.15}}]}, "end": {"iao_charges": {"H259": -0.15, "H260": 0.01, "Si138": 1.56}, "hirshfeld_spins": {"H260": 0.88}, "localised orbitals over the valence edge of Si": [{"eV": -2.84, "spin": "up", "filling": 1.0, "largest_shares": {"H260": 0.52}}]}}, "ends_in_HSE06": {"start": [{"atom": "H259", "bonds_angstrom": {"H260": 0.745}}, {"atom": "H260", "bonds_angstrom": {"H259": 0.745}}, {"atom": "Si138", "bonds_angstrom": {"O241": 1.62, "O177": 1.626, "O176": 1.649}, "bond_angles_degrees": [107.9, 108.1, 110.9]}], "end": [{"atom": "H259", "bonds_angstrom": {"Si138": 1.46}}, {"atom": "H260", "bonds_angstrom": {}}, {"atom": "Si138", "bonds_angstrom": {"H259": 1.46, "O241": 1.616, "O177": 1.62, "O176": 1.642}, "bond_angles_degrees": [108.2, 108.3, 109.5, 109.7, 110.2, 111.0]}]}, "near_atoms_in_HSE06_angstrom": {"start": {"H260": [-1.32, -0.47, -0.43], "H259": [-0.77, -0.26, 0.01], "Si138": [2.53, 0.69, 0.66], "O140": [0.79, -2.65, 1.34], "O256": [0.34, 2.23, -2.21], "H141": [1.47, -2.74, 0.67], "O182": [1.4, 0.12, -3.1], "O247": [-0.15, 3.45, 0.04], "O213": [-2.52, 2.35, 0.74], "O177": [2.42, 1.84, 1.81], "O241": [3.29, -0.59, 1.31], "O176": [3.39, 1.31, -0.6], "O243": [-1.77, -3.05, 1.67], "O197": [-1.77, -2.87, -2.03], "O181": [-2.37, -0.75, -3.17], "H133": [-3.06, 1.61, -2.52], "O207": [2.27, 3.65, -1.17], "O199": [-4.39, 0.45, 0.74], "Si130": [-1.85, -2.24, -3.54], "Si148": [3.68, 2.81, -1.2], "Si167": [4.31, -1.45, 2.2], "Si157": [3.4, 2.62, 2.82], "O208": [4.93, 2.56, 2.25]}, "top, those over 0.1 Å from the start": {"H260": [0.0, 0.0, 0.0], "H259": [1.04, 0.27, 0.22]}, "end, those over 0.1 Å from the start": {"H260": [-1.26, -0.35, -0.19], "H259": [1.2, 0.31, 0.22]}}, "other_routes_in_r²SCAN": ["Its top lies 0.81 eV over the given one's."], "run_times": ["r²SCAN relaxation in our DFT code (258 atoms): 66 s on 16 vCPUs (AMD EPYC).", "r²SCAN single point with a search for lower states in our DFT code, 5 runs (257 to 259 atoms): 119 to 193 s each on 16 vCPUs (AMD EPYC).", "sketches of the reaction's routes from a model of springs: 5 s on 2 vCPUs (AMD EPYC).", "searches for saddles and their ends with a learned potential, and not DFT (259 atoms): 40 s on one shared H100.", "r²SCAN single point in our DFT code, 3 runs (259 atoms): 62 to 72 s each on 16 vCPUs (AMD EPYC).", "r²SCAN relaxation of a reaction's end in our DFT code, 7 runs (257 to 259 atoms): 90 to 367 s each on 16 vCPUs (AMD EPYC).", "search of the reaction's routes with the learned potential PET-MAD (259 atoms): 787 s on 16 vCPUs (AMD EPYC).", "r²SCAN elastic band in our DFT code, 2 runs (259 atoms): 923 to 4,193 s each on 32 vCPUs (AMD EPYC, Intel Xeon).", "HSE06 relaxation in our DFT code (258 atoms): 20 s on one H100.", "HSE06 single point with a search for lower states in our DFT code, 5 runs (257 to 259 atoms): 34 to 40 s each on one H200.", "HSE06 relaxation of a reaction's end in our DFT code, 3 runs (257 to 259 atoms): 18 to 38 s each on one H200.", "HSE06 elastic band in our DFT code (259 atoms): 178 s on one H200.", "HISS single point with a search for lower states in our DFT code, 5 runs (257 to 259 atoms): 51 to 64 s each on one H200.", "RPBE single point with a search for lower states in our DFT code, 5 runs (257 to 259 atoms): 65 to 133 s each on 16 vCPUs (AMD EPYC).", "r²SCAN+rVV10 single point with a search for lower states in our DFT code, 5 runs (257 to 259 atoms): 100 to 189 s each on 16 vCPUs (AMD EPYC).", "LC-ωPBE single point with a search for lower states in our DFT code, 5 runs (257 to 259 atoms): 82 to 90 s each on one H200.", "r²SCAN displacements of hydrogen in our DFT code, 3 runs (259 atoms): 416 to 545 s each on 16 vCPUs (AMD EPYC)."]}